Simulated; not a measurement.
{"material": "amorphous Al₅₇La₃₄Lu₉ oxynitride with 17% N", "family": "amorphous high-κ oxides", "design": {"base": "Al", "second": "Lu", "second_percent": 9, "third": "La", "third_percent": 34, "fourth": null, "fourth_percent": 0, "nitrogen": 17}, "nominal_atomic_percent": {"Al": 23.92, "La": 14.27, "Lu": 3.78, "N": 9.86, "O": 48.16}, "method": "The learned potential PET-MAD-S 1.6 cooled 6 melts of about 100 atoms (starting temperature 3600 to 4000 K) at 79 to 88 K/ps, with its pressure corrected to DFT's, to 45% of their starting temperature, and then to 300 K in a few ps. r²SCAN+rVV10 then relaxed each glass's atoms and volume at 0 K. Springs kept the hot anions from pairing. So fast a quench leaves more disorder than a real glass has, and the composition may really crystallise or unmix. VASP then calculated the cells in r²SCAN+rVV10 at one k-point, without spin. A cell counts as relaxed if no force is over 0.15 eV/Å. A learned potential proposes how the ions follow a strain or a field, and directions in which it slides are pinned. That can leave one cell's modulus a fifth too high. The moduli are Voigt's averages, an upper bound. Neighbours are counted within 1.32 times the cation's usual distance to its three nearest anions, and their means are over the cations. The mean bond length averages each kind of bond's median. The formation energy is from the elements' crystals and molecules, whose runs had their own cutoff and k-meshes, with no correction. The electrons' responses are plain r²SCAN's. The spectrum is of independent electrons on a finer mesh, with the empty bands raised by HSE06's shift. Tauc's line is fitted where α is 30,000 to 200,000 per cm, and no gap is given where it ends well below the cells' lowest transitions. The index is at 633 nm, from ε∞ in a finite field, with that spectrum's dispersion.", "check_against_measurements": {"summary": "Against measurements on dense films and bulk glasses of oxides and oxynitrides, this method's mean error, and its root-mean-square error in a change, were: density 1% low and 5% (45 cases); Young's modulus 18% low and 21% (29 cases); index 1% high and 3% (34 cases); dielectric constant κ 3% low and 37% (76 cases); Tauc gap 13% low and 23% (31 cases, and 1 with no value). Over amorphous materials of all sorts, they were 1% high and 2% for 50 bond lengths, and 1% high and 13% for 53 coordination numbers. No formation energy or thermal conductivity was compared.", "properties": {"density": {"bar": "met", "least_change_taken_as_resolved": "12%"}, "Young's modulus": {"bar": "missed, with an error in a change of 21% (23% among films), against a bar of 11% and 64% for predicting no change", "least_change_taken_as_resolved": "26%"}, "refractive index": {"bar": "missed, with an error in a change of 4.1% among films, against a bar of 3.5% and 19% for predicting no change", "least_change_taken_as_resolved": "7%"}, "dielectric constant κ": {"bar": "missed, with an error in a change of 37% (45% among films), against a bar of 15% and 90% for predicting no change", "least_change_taken_as_resolved": "57%"}, "Tauc gap": {"bar": "missed, with an error in a change of 23%, against a bar of 9% and 39% for predicting no change", "least_change_taken_as_resolved": "26%"}, "mean bond length": {"bar": "missed, with an error in a change of 2.7% among films, against a bar of 2% and 22% for predicting no change", "least_change_taken_as_resolved": "4%"}, "mean coordination number": {"bar": "missed, with an error in a change of 13% (15% among films), against a bar of 10% and 69% for predicting no change", "least_change_taken_as_resolved": "17%"}}}, "known_limit": "In the comparison with measurements, five of nine films with much La or Zr had a calculated κ of 1.6 to 1.8 times the measured one, though two of LaLuO₃ had a third too little. So a rise in κ that comes from adding either may not be real.", "density_g_per_cm3": {"mean": 5.083, "standard_error": 0.058, "cells": 6}, "youngs_modulus_gpa": {"mean": 112.43, "standard_error": 3.915, "cells": 6}, "refractive_index": {"mean": 1.953, "standard_error": 0.009, "cells": 4}, "static_dielectric_constant": {"mean": 16.169, "standard_error": 1.038, "cells": 4}, "tauc_gap_ev": {"mean": 4.246, "standard_error": 0.056, "cells": 4}, "mean_coordination": {"mean": 5.203, "standard_error": 0.038, "cells": 6}, "mean_bond_length_angstrom": {"mean": 2.164, "standard_error": 0.006, "cells": 6}, "formation_energy_ev_per_atom": {"mean": -3.086, "standard_error": 0.007, "cells": 6}, "reuss_lower_bound_on_youngs_modulus_gpa": 104.218, "neighbours": {"Al": {"N": {"number": 0.965, "median_distance_angstrom": 1.843}, "O": {"number": 3.161, "median_distance_angstrom": 1.787}}, "La": {"N": {"number": 1.071, "median_distance_angstrom": 2.552}, "O": {"number": 5.718, "median_distance_angstrom": 2.504}}, "Lu": {"N": {"number": 0.913, "median_distance_angstrom": 2.292}, "O": {"number": 5.13, "median_distance_angstrom": 2.254}}, "N": {"Al": {"number": 2.339, "median_distance_angstrom": 1.843}, "La": {"number": 1.542, "median_distance_angstrom": 2.552}, "Lu": {"number": 0.356, "median_distance_angstrom": 2.292}}, "O": {"Al": {"number": 1.569, "median_distance_angstrom": 1.787}, "La": {"number": 1.688, "median_distance_angstrom": 2.504}, "Lu": {"number": 0.41, "median_distance_angstrom": 2.254}}}, "spectrum": {"note": "Near and below the gap it includes the defect states that so fast a quench leaves.", "photon_energy_ev": [3.2, 3.7, 4.2, 4.7, 5.2, 5.7, 6.2, 6.7, 7.2], "epsilon_2": [0.0, 0.0, 0.036, 0.212, 0.524, 1.081, 1.571, 2.164, 2.882]}, "notes_on_the_results": {"remarks": ["HSE06's highest filled and lowest empty levels at Γ, which may be a defect's, lie 4.05, 3.77, 3.92, 3.99 eV apart in the cells. It puts the six levels on each side of the gap 1.03 eV further apart, on average, than r²SCAN does.", "Tauc's line is fitted to the cells' mean r²SCAN spectrum of independent electrons, raised by that much, where α is 30,000 to 200,000 cm⁻¹. α first reaches 10,000 cm⁻¹ at 4.45 eV and 100,000 cm⁻¹ at 5.55 eV.", "The cells' own indices are 1.972, 1.953, 1.929, 1.956, and those cells' mean density is 5.054 g/cm³."]}, "run_times": ["melt and quench on the learned potential PET-MAD-S 1.6 (with VASP's single points, to correct its pressure), 6 runs (98 to 100 atoms): 7,310 to 9,673 s each on 4 vCPUs (AMD EPYC).", "r²SCAN+rVV10 relaxation in VASP, 6 runs (98 to 100 atoms): 1,185 to 2,424 s each on 16 vCPUs (AMD EPYC, Intel Xeon).", "r²SCAN response to a field in VASP, 4 runs (100 atoms): 2,470 to 4,573 s each on 16 vCPUs (AMD EPYC).", "r²SCAN+rVV10 force constants in VASP, 4 runs (100 atoms): 830 to 1,691 s each on 16 vCPUs (AMD EPYC, Intel Xeon).", "r²SCAN+rVV10 elastic constants in VASP, 6 runs (98 to 100 atoms): 1,178 to 3,973 s each on 16 vCPUs (AMD EPYC, Intel Xeon).", "HSE06 levels in VASP, 4 runs (100 atoms): 282 to 778 s each on 16 vCPUs (AMD EPYC, Intel Xeon).", "r²SCAN optical spectrum in VASP, 4 runs (100 atoms): 1,001 to 2,593 s each on 16 vCPUs (AMD EPYC, Intel Xeon)."]}